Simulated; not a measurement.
{"formula": "Mg5Zn4", "space_group": "C2/m", "property": "electric field gradients and quadrupole couplings", "method": {"name": "r²SCAN", "program": "dft", "known_error": "In our tests on 74 crystals, 83 quadrupole couplings of various elements lay typically 10% from the measured ones, and within 25% four times in five, though small ones can be far off."}, "notes": ["The gradients are for atoms at rest. Vzz is the tensor's principal value of largest size. A coupling is the size of eQVzz/h, for the isotope's tabulated quadrupole moment Q (Stone, IAEA, INDC(NDS)-0833, 2021). A site's number counts its element's sites in the structure's order."], "caution": "Some of these results are doubtful; see the notes after them.", "values": {"sites": {"Mg1": {"Vzz_1e21_V_per_m2": 1.99, "asymmetry": 0.57, "isotope": "25Mg", "quadrupole_coupling_size_MHz": 9.57, "highest_NQR_line_MHz": 2.72}, "Mg2": {"Vzz_1e21_V_per_m2": -0.5, "asymmetry": 0.05, "isotope": "25Mg", "quadrupole_coupling_size_MHz": 2.42, "highest_NQR_line_MHz": 0.725}, "Mg3": {"Vzz_1e21_V_per_m2": -0.65, "asymmetry": 0.84, "isotope": "25Mg", "quadrupole_coupling_size_MHz": 3.12, "highest_NQR_line_MHz": 0.849}, "Zn1": {"Vzz_1e21_V_per_m2": 1.06, "asymmetry": 0.85, "Vzz_axis": "along b", "isotope": "67Zn", "quadrupole_coupling_size_MHz": 3.12, "highest_NQR_line_MHz": 0.845}, "Zn2": {"Vzz_1e21_V_per_m2": 2.9, "asymmetry": 0.41, "Vzz_axis": "at 79° to its shortest bond (to Zn)", "isotope": "67Zn", "quadrupole_coupling_size_MHz": 8.55, "highest_NQR_line_MHz": 2.49}}}, "structure": {"cell": {"a": 9.726, "b": 4.378, "c": 8.739, "beta": 112.47}, "sites": [["Mg", "2a", 0, 0, 0], ["Mg", "4i", 0.1052, 0, 0.3968], ["Mg", "4i", 0.2368, 0, 0.8259], ["Zn", "4i", 0.3806, 0, 0.3815], ["Zn", "4i", 0.4611, 0, 0.1486]], "relaxed_in": "r²SCAN", "starting_structure": "a calculated one from the Alexandria database"}, "ground_state": {"method": "r²SCAN", "program": "dft", "energy_above_hull_meV_per_atom": 76, "magnetic_order": "none"}, "notes_on_the_results": {"notes": ["At Mg1, Mg2 and Mg3, a coarser mesh of k-points may change the gradient by up to a quarter, or by 0.04 × 10²¹ V/m² where it is small.", "Where the asymmetry is near 1, Vzz's sign and axis say little."]}, "run_times": {"this_property": ["r²SCAN single point with electric field gradients, 2 runs (9 atoms): 20 s (1,200 k-points) and 28 s (2,304 k-points) on 16 vCPUs (AMD EPYC)."]}}